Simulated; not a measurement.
{"formula": "CaMg6Zn6", "space_group": "Immm", "property": "optical response and colour of a metal", "method": {"name": "r²SCAN", "program": "dft", "known_error": "In our tests on 21 metals, its reflectance near 633 nm missed the measured one by 4 percentage points in the median, but by 19 to 28 in copper, TiN and AuAl₂, and in an earlier test by 38 in VN."}, "notes": ["The spectrum is that of independent particles, without local fields or spin–orbit coupling. The free electrons' damping isn't calculated, but taken as 0.1 eV. The transitions between bands are smeared by 0.1 eV, and their lifetimes, which would smooth peaks and dips, are left out.", "A reflectance is a flat surface's at normal incidence, and the colour is that of its mirror reflection in daylight. They and ε are means over polarisations. The film is free-standing and has that mean ε, and the sunlight is AM1.5G. The sphere is far smaller than the wavelength, and a value for a range is a mean over photon energy.", "The lowest plasmon is taken as the first energy at which ε₁ rises through zero with an ε₂ under 2, or under 5 if that zero is sharp. The strongest peak of energy loss can lie far higher. Over 8 eV ε₁ often grazes zero, so the plasmon can be many eV wide, and another zero could have counted. Its energy hasn't been tested against measurement."], "values": {"unscreened_plasma_energy_of_free_electrons_eV": 5.73, "least_unscreened_plasma_energy_over_polarisations_eV": 5.49, "polarisation_of_plasmon_and_onset": "along a", "lowest_plasmon_eV": 11.62, "interband_onset_eV": null, "reflectance_percent": {"450 nm": 78, "550 nm": 79, "633 nm": 80, "650 nm": 80}, "permittivity_at_633_nm": {"ε1": -26, "ε2": 21}, "interband_ε2": {"0.5 eV": 120, "0.75 eV": 74, "1 eV": 55, "1.25 eV": 42, "1.5 eV": 40, "2 eV": 20, "3 eV": 7.4, "5 eV": 2.1}, "plasmonic_quality_−ε1/ε2_at_633_nm": 1.2, "colour_CIELAB": {"L*": 91, "a*": 0, "b*": 0, "C*": 0}, "sunlight_absorbed_by_an_opaque_piece_percent": 20, "daylight_through_a_10_nm_film_percent": 18, "width_of_hyperbolic_range_eV": 0.0, "absorption_of_a_small_sphere_in_water_um2_per_um3": {"400 to 700 nm": 9.3, "700 to 1350 nm": 2.4}, "mean_interband_ε2_from_800_to_2500_nm": 61}, "structure": {"cell": {"a": 5.357, "b": 9.441, "c": 9.562}, "sites": [["Ca", "2a", 0, 0, 0], ["Mg", "4g", 0, 0.3484, 0], ["Mg", "4h", 0, 0.305, 0.5], ["Mg", "4i", 0, 0, 0.3456], ["Zn", "4j", 0.5, 0, 0.2252], ["Zn", "8k", 0.25, 0.25, 0.25]], "relaxed_in": "r²SCAN", "starting_structure": "a calculated one from the Alexandria database"}, "ground_state": {"method": "r²SCAN", "program": "dft", "energy_above_hull_meV_per_atom": 10, "magnetic_order": "none"}, "notes_on_the_results": {"notes": ["The free electrons' plasma energy is 5.73 eV (6.1 along a, 5.5 along b and 5.6 along c). The plasmon is given for light polarised along a, where the crystal conducts best. With the transitions between bands, the lowest plasmon lies at 11.62 eV, where that polarisation's ε₁ rises through zero and ε₂, with the free electrons' part, is 0.29.", "For light polarised along a, the ε₂ of the transitions between bands is already over 1 at 0.3 eV, the lowest energy that is looked at, so no onset is given. A clear window, in which it stays under 1 just above the plasmon, is looked for only where the plasmon lies under 5 eV.", "At 633 nm, depending on the polarisation, it reflects 80% along a, 82% along b and 77% along c, a contrast of 5 points.", "The absorption of a small sphere of it in water has no strong, clear peak between 0.5 and 5 eV, but rises to 179 μm² per μm³ by 5 eV. The sphere's plasmon needs ε₁ near −3.5 and a small ε₂."]}, "run_times": {"this_property": ["r²SCAN single point with independent-particle optics (13 atoms, 256 k-points, 128-point k-mesh for the optics, 149 bands, k·p interpolation between the k-points): 2.4 min on 4 vCPUs (AMD EPYC)."]}}